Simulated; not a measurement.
{"step": "cyclo[C(CH2CH3)CH2CH2CH2CHCH]* → cyclo[C(CH2CH3)CH2CH2CHCHCH]* + H*", "face": "Ru(10-15)", "about": "Part of a network of reactions for the thermal atomic layer deposition of Ru on itself. The slab was cut from the crystal at rev-vdW-DF2's lattice (a = 2.711, c = 4.276 Å), and is 7.2 Å thick, with its lowest 50% of atoms held. It has narrow (0001) terraces, between steps of both close-packed sorts. In rev-vdW-DF2's tests of this slab with Cl, CO and an adatom, a finer k-mesh than the energies' moved an energy of adsorption by up to 0.01 eV (0.6%), a wider cell (where the site was the same) by 0.01 eV (0.6%), and more held layers by 0.13 eV (7.0%), where the percentages are of those energies' mean size.", "method": "Plane-wave PAW DFT in our DFT code. rev-vdW-DF2 made the structures and vibrations, from starts that learned potentials proposed, and r²SCAN+rVV10, optB88-vdW and RPBE are single points on those structures. optB88-vdW is close kin to rev-vdW-DF2, so their agreement shows little, and RPBE has no dispersion, so it binds large fragments too weakly. A star marks what is adsorbed. Each fragment is alone in its cell on a clean face, where a film that grows is crowded and rough. Energies are electronic, with no zero-point energy unless they say so. The slab is Ru80, with its lowest 40 atoms held, in a cell of 1.35 nm² by 25 Å, with a dipole correction. Its k-mesh is 2×2 shifted for structures and 3×3 for energies, which are extrapolated from a Gaussian smearing of 0.2 eV. Each energy had a search for lower electronic states. rev-vdW-DF2's also tested for a magnet, and the other methods have spin only where it found one. Wavenumbers are with the slab held still, so by the reduced mass the stretch of a bond to one of its atoms is too low, by up to about half where that atom is much the lighter. Reactants and products are each at their lowest found, and apart, from runs that aren't among those timed here. Atoms count as bonded within 1.22 times the sum of their covalent radii plus 0.1 Å, and hollows of different stacking aren't told apart.", "search": "The learned potential PET-MAD began 18 scans and 40 guesses with the bonds half made, and refined the lowest, which it also tried at 24 other places. Another learned potential climbed from 32 copies of the lowest tops. DFT tried 4 of the lowest paths, and a lower one may exist. Moves between sites and conformers are taken to be faster than the step. One calculator jumped between all these structures, which is the likely cause of any warning on its trajectory's energy.", "known_errors": ["Against 15 barriers of small molecules on Ru, Rh, Ir and NiAl, derived from measurements (three are those of functionals that match molecular beams, one of them RPBE), the mean absolute error was 0.41 eV (46% of the mean size) in rev-vdW-DF2, 0.50 (55%) in r²SCAN+rVV10, 0.35 (39%) in optB88-vdW and 0.16 (18%) in RPBE. On average rev-vdW-DF2 put the 7 from the gas 0.56 eV (77%) too low, the 5 splittings on the surface 0.29 eV (31%) too low and the 3 recombinations 0.28 eV (22%) too high. In rev-vdW-DF2, 29 differences between them of over 0.2 eV (0.87 on average) were 58% off, and 86% had the right sign. So rev-vdW-DF2 missed our pass mark (0.2 eV and 25%, with differences under 50% off and 85% right in sign). RPBE met it. Trends between faces are barely tested. No measured case had a halogen, a precursor or a large ligand, or was on Mo or a silicide.", "A random 162 steps were searched again on PET-MAD alone, about three times as hard and from another seed. In rev-vdW-DF2 its top was over 0.1 eV lower (about 14% of a typical barrier) in 24, and that much higher in 11. Only 10 of the lower ones were converged saddles that lead to the products, and those were at most 0.5 eV lower.", "As a test of the program alone, VASP made r²SCAN+rVV10 single points on the same structures for 1099 steps of smaller fragments without spin. Its barriers differed from our DFT code's by a mean 0.004 eV (0.6% of their mean size), and by at most 0.03."], "outcome": "The top is a saddle that was converged on DFT's forces, with a negative curvature along its mode. DFT relaxations from its two sides gave the structures before and after it. Those could stop at 0.05 eV/Å, so either may be a shelf and no true minimum.", "top_above_the_reactants_eV": {"rev-vdW-DF2": 0.35, "r²SCAN+rVV10": 0.38, "optB88-vdW": 0.41, "RPBE": 0.29, "range": "0.12 eV, 34% of their mean size (0.06 eV without RPBE)"}, "reaction_energy_eV": {"rev-vdW-DF2": -0.37, "r²SCAN+rVV10": -0.41, "optB88-vdW": -0.31, "RPBE": -0.34, "range": "0.10 eV, 28% of their mean size (0.10 eV without RPBE)", "signs": "agree"}, "rates": {"about": "By transition-state theory, at kT/h over the highest in free energy of the top and the two sides, with no tunnelling, diffusion or count of equivalent paths. Where two fragments meet, a constant is per site, and is to be multiplied by both coverages. The adsorbate's atoms vibrate harmonically on a rigid slab, with imaginary modes and those under 50 cm⁻¹ raised to that, which understates the entropy of what is loosely bound.", "°C": [200, 300, 400], "forward": {"rev-vdW-DF2_zero_point_change_to_the_top_eV": -0.12, "rev-vdW-DF2_prefactor_over_the_top_at_300_°C_per_s": "2.1e+13", "log10_rate_constant_per_s": {"rev-vdW-DF2": [10.8, 11.3, 11.7], "r²SCAN+rVV10": [10.4, 11.0, 11.4], "optB88-vdW": [10.1, 10.8, 11.2], "RPBE": [11.4, 11.8, 12.1], "range": [1.3, 1.0, 0.9], "range_without_RPBE": [0.7, 0.5, 0.5]}}, "backward": {"rev-vdW-DF2_zero_point_change_to_the_top_eV": 0.02, "rev-vdW-DF2_prefactor_over_the_top_at_300_°C_per_s": "8.5e+12", "log10_rate_constant_per_s": {"rev-vdW-DF2": [5.0, 6.4, 7.4], "r²SCAN+rVV10": [4.2, 5.8, 6.9], "optB88-vdW": [5.0, 6.4, 7.4], "RPBE": [5.9, 7.2, 8.0], "range": [1.7, 1.4, 1.1], "range_without_RPBE": [0.8, 0.6, 0.5]}}}, "in_rev-vdW-DF2": {"apart": {"cyclo[C(CH2CH3)CH2CH2CH2CHCH]*": "C to 1 Ru (×2); C to 2 Ru", "cyclo[C(CH2CH3)CH2CH2CHCHCH]*": "C to 1 Ru (×4)", "H*": "H to 2 Ru"}, "along_the_path": {"before": {"eV_against_the_top_on_the_structures_mesh": -0.12, "parting_C13–H14_Å": 1.21, "bonded": "C to 1 Ru (×4); H to 1 Ru"}, "top": {"eV_against_the_top_on_the_structures_mesh": 0.0, "parting_C13–H14_Å": 1.49, "bonded": "C to 1 Ru (×4); H to 1 Ru"}, "after": {"eV_against_the_top_on_the_structures_mesh": -0.46, "parting_C13–H14_Å": 2.72, "bonded": "C to 1 Ru (×4); H to 2 Ru"}}, "at_the_top": {"bonds_to_the_slab_Å": {"C8–Ru(s)": [2.19], "C9–Ru(s)": [2.21], "C11–Ru(s)": [2.23], "C13–Ru(s)": [2.29], "H14–Ru(s)": [1.71]}, "own_bonds_Å": {"C1–C5": 1.54, "C5–C8": 1.51, "C8–C9": 1.43, "C9–C11": 1.46, "C11–C13": 1.45, "C13–C16": 1.52, "C8–C19": 1.53, "C16–C19": 1.53}, "bader_charge_e": -0.23, "bader_charges_e": {"C1": 0.03, "C5": 0.03, "C8": -0.1, "C9": -0.12, "C11": -0.11, "C13": -0.08, "C16": 0.06, "C19": 0.03}, "work_function_eV": {"clean": 4.87, "with_it": 4.07}, "d_band_centre_of_the_bonded_atoms_when_clean_eV": -1.32, "largest_move_of_a_slab_atom_Å": 0.1, "wavenumbers_cm-1": "775i 41 64 74 117 133 184 201 210 243 319 346 398 442 463 474 574 595 682 741 793 799 831 857 907 926 945 981 1010 1032 1053 1105 1129 1144 1178 1207 1232 1260 1277 1290 1323 1331 1348 1374 1392 1405 1421 1440 1442 1447 1735 2544 2830 2903 2929 2934 2941 2967 2996 3008 3017 3036 3055", "structure_Å": "C1 0.00 0.00 3.86; H2 0.91 0.44 4.28; H3 0.00 -1.08 4.07; H4 -0.86 0.45 4.37; C5 -0.09 0.25 2.34; H6 0.84 -0.24 1.91; H7 -0.97 -0.27 1.93; C8 -0.13 1.71 1.96; C9 1.07 2.47 1.97; H10 2.03 1.99 2.22; C11 1.06 3.93 1.92; H12 2.01 4.44 2.10; C13 -0.17 4.65 2.19; H14 -0.71 5.47 1.07; H15 -0.01 5.59 2.74; C16 -1.35 3.84 2.73; H17 -2.29 4.38 2.57; H18 -1.19 3.79 3.82; C19 -1.47 2.42 2.17; H20 -2.04 2.45 1.22; H21 -2.09 1.82 2.85; Ru(s) 0.57 1.94 -0.11; Ru(s) 0.27 4.62 -0.05"}}, "run_times": ["a search for a fragment's poses with the learned potential PET-MAD (101 atoms): 766 s on 16 vCPUs (AMD EPYC).", "a search for a step's saddles with the learned potential PET-MAD (101 atoms): 1,737 s on 16 vCPUs (Intel Xeon).", "rev-vdW-DF2 search for a saddle and its ends in our DFT code, with the learned potential PET-MAD choosing the steps, 2 runs (101 atoms): 529 to 1,627 s each on 16 vCPUs (AMD EPYC).", "rev-vdW-DF2 relaxation of a slab in our DFT code (80 atoms): 45 s on 16 vCPUs (AMD EPYC).", "rev-vdW-DF2 single point on a slab in our DFT code, with a search for lower electronic states, 3 runs (80 to 101 atoms): 31 to 520 s each on 16 vCPUs (AMD EPYC).", "r²SCAN+rVV10 single point on a slab in our DFT code, with a search for lower electronic states, 2 runs (80 to 101 atoms): 170 to 293 s each on 16 vCPUs (AMD EPYC, Intel Xeon).", "optB88-vdW single point on a slab in our DFT code, with a search for lower electronic states, 2 runs (80 to 101 atoms): 45 to 131 s each on 16 vCPUs (AMD EPYC, Intel Xeon).", "RPBE single point on a slab in our DFT code, with a search for lower electronic states, 2 runs (80 to 101 atoms): 39 to 207 s each on 16 vCPUs (AMD EPYC, Intel Xeon).", "searches for saddles and their ends with a learned potential, and not DFT (101 atoms): 24 s on one shared H100.", "rev-vdW-DF2 force constants of an adsorbate by finite differences in our DFT code, 4 runs (101 atoms): 685 to 2,210 s each on 16 vCPUs (AMD EPYC, Intel Xeon)."]}